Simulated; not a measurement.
{"formula": "Rb3Zn2NiF9", "space_group": "P-3m1", "property": "Bader charges", "method": {"name": "r²SCAN+U (U = 2.4 eV on Ni), with Bader's analysis of the density", "program": "our DFT code", "known_error": "In our tests on over 100 crystals, our DFT code's and VASP's mean charges of an element differed by 0.01 e in the median, and by about 0.3 e at most, in perchlorates, where our DFT code's match a calculation with all the electrons."}, "notes": ["A Bader charge is not an oxidation state: in a salt it's usually smaller, and in an alloy it also counts how the atoms share the space.", "Our own script averages the atoms' charges, and gives any maximum of the density on a bond between two like atoms of a non-metal or metalloid to those atoms.", "The remaining notes are on the crystal's structure and ground state.", "In our tests on five chlorides and bromides, the gap in r²SCAN with a U was up to 1.5 eV too narrow. We have tested no fluoride, whose gap may be several eV too narrow.", "r²SCAN+U can choose the wrong magnetic order, or give one to a crystal that really has none."], "structure": {"cell": {"a": 5.792, "c": 7.094}, "sites": [["Rb", "1a", 0, 0, 0], ["Rb", "2d", "1/3", "2/3", 0.3339], ["Zn", "2d", "1/3", "2/3", 0.8324], ["Ni", "1b", 0, 0, 0.5], ["F", "3e", 0.5, 0, 0], ["F", "6i", 0.1659, 0.8341, 0.6656]], "relaxed_in": "r²SCAN+U (U = 2.4 eV on Ni)", "starting_structure": "a calculated one from the Alexandria database"}, "values": {"mean_charges_e": {"Rb": 0.9, "Zn": 1.52, "Ni": 1.49, "F": -0.8}, "mean_basin_volumes_Å3": {"Rb": 21.3, "Zn": 8.6, "Ni": 8.8, "F": 12.9}}, "ground_state": {"method": "r²SCAN+U", "program": "our DFT code", "energy_above_hull_meV_per_atom": 2, "magnetic_order": "antiferromagnetic"}, "run_times": {"this_property": ["Our DFT code, r²SCAN+U single point with Bader charges (30 atoms, 144 k-points, spin-polarised): 42 s on 16 vCPUs (AMD EPYC)."]}}